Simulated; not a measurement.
{"formula": "Co7(TeO3)4Br6", "space_group": "C2/c", "property": "magnetic ground state among collinear orders", "method": {"name": "r²SCAN+U (U = 2.3 eV on Co)", "program": "dft", "known_error": "On oxides and halides with a U in our tests, it told rightly whether a magnet has a net moment or is an antiferromagnet in 158 of 184, missed measured ordered moments by 0.3 μB on average, and gave an order to 10 of 11 that really have none. Its competing phases and elements may have used any of our builds. Put on one zero, their energies agreed within 0.13 meV per atom in nine of ten, but about one magnetic run in fifty ended in another state."}, "notes": ["The moments are spins alone, and a site's is that within a sphere whose radius is about 0.4 of its atom's shortest bond.", "A label such as Co1 counts that element's sites, in the structure's order.", "The values with spin–orbit coupling rest on a further run, with no atom moved and the spins started along c. All the others leave it out.", "In our tests on oxides, the gap in r²SCAN with a U missed measured ones by 0.5 eV on average, and was about as often too wide as too narrow."], "caution": "Some of these results are doubtful; see the notes after them.", "values": {"magnetic_order": "ferrimagnetic", "kind_of_order_is_decided_in_this_method": true, "net_moment_μB_per_formula_unit": 3.0, "magnetisation_T": 0.064, "site_moments_μB": {"Co1": -2.5, "Co2": -2.53, "Co3": 2.56, "Co4": 2.57, "Br1": -0.05, "Br3": 0.05, "O1": -0.06, "O2": 0.06, "O3": 0.06, "O5": 0.03}, "with_spin_orbit": {"sizes_of_spin_moments_μB": {"Co": 2.54}, "net_spin_moment_μB_per_formula_unit": 3.0}, "without_it_on_the_same_k_points": {"sizes_of_spin_moments_μB": {"Co": 2.54}, "net_spin_moment_μB_per_formula_unit": 3.0}, "list_of_orders": [{"order": "the ground state's order (spins opposed in none of the Co1–Co2 pairs at 2.97 Å, all of the Co2–Co3 pairs at 3.08 Å, none of the Co3–Co3 pairs at 3.15 Å, none of the Co4–Co4 pairs at 3.15 Å, all of the Co2–Co4 pairs at 3.37 Å and all of the Co1–Co3 pairs at 5.45 Å)", "energy_meV_per_magnetic_atom": -11.8}, {"order": "spins opposed in none of the Co1–Co2 pairs at 2.97 Å, none of the Co2–Co3 pairs at 3.08 Å, none of the Co3–Co3 pairs at 3.15 Å, none of the Co4–Co4 pairs at 3.15 Å, all of the Co2–Co4 pairs at 3.37 Å and all of the Co1–Co3 pairs at 5.45 Å", "energy_meV_per_magnetic_atom": -10.3}, {"order": "spins opposed in none of the Co1–Co2 pairs at 2.97 Å, all of the Co2–Co3 pairs at 3.08 Å, all of the Co3–Co3 pairs at 3.15 Å, all of the Co4–Co4 pairs at 3.15 Å, all of the Co2–Co4 pairs at 3.37 Å and all of the Co1–Co3 pairs at 5.45 Å", "energy_meV_per_magnetic_atom": -10.3}, {"order": "parallel spins", "energy_meV_per_magnetic_atom": 0}]}, "structure": {"cell": {"a": 20.838, "b": 8.573, "c": 14.76, "beta": 124.43}, "sites": [["Co", "4a", 0, 0, 0], ["Co", "8f", 0.1629, 0.1048, 0.1601], ["Co", "8f", 0.2109, 0.307, 0.8782], ["Co", "8f", 0.2112, 0.3201, 0.3813], ["Te", "8f", 0.1185, 0.009, 0.4015], ["Te", "8f", 0.1784, 0.5025, 0.1416], ["Br", "8f", 0.0485, 0.2435, 0.1441], ["Br", "8f", 0.092, 0.1814, 0.6781], ["Br", "8f", 0.1157, 0.4865, 0.8862], ["O", "8f", 0.0958, 0.0295, 0.007], ["O", "8f", 0.1843, 0.18, 0.4716], ["O", "8f", 0.1984, 0.1366, 0.9601], ["O", "8f", 0.2114, 0.2985, 0.1435], ["O", "8f", 0.2258, 0.4983, 0.3001], ["O", "8f", 0.2318, 0.1114, 0.3262]], "relaxed_in": "r²SCAN+U (U = 2.3 eV on Co)", "starting_structure": "a calculated one from the Materials Project"}, "ground_state": {"method": "r²SCAN+U", "program": "dft", "energy_above_hull_meV_per_atom": 0}, "notes_on_the_results": {"notes": ["By their coarse meshes of k-points, the list's energies can be several meV off.", "Spins are parallel out to 2.97 Å, and opposed in all of the Co2–Co3 pairs at 3.08 Å and in none of the Co3–Co3 pairs at 3.15 Å. The pairs that Br bridges at over 140° are Co–Br–Co at 5.45 Å (166°), all opposed.", "This is the lowest state found from 81 collinear starts. The list's distances and energies, per Co, are from rougher runs with fewer k-points, on the structure relaxed from parallel spins. With the full k-points, and relaxed only where that promised a gain, this state lies 11.8 meV per Co below parallel spins. Relaxing this order promised next to no gain, so its structure is the one to which the parallel start relaxed. The list leaves out further states, from −10.2 up.", "The electrons with a U may settle in several states, and this is the lowest that a search found in this cell."]}}